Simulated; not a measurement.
{"title": "Infrared bands before and after a step. SiH₂Cl₂(g) → SiH₂Cl* + Cl*, at the two atoms of one dimer (bare Si and bare Sn) on otherwise H-covered Si(001)-2×1", "sort": "dissociative adsorption", "process": "epitaxy on Si from the vapour, or its doping, pretreatment or contamination", "equation": "SiH₂Cl₂(g) → SiH₂Cl* + Cl*", "surface": "H-covered Si(001)-2×1: rows of dimers, eight to a cell. Each dangling bond bears H, except at the reacting site. The site is the two atoms of one dimer (Si and Sn), which are bare. What it costs to uncover a site isn't counted. In the equation, * marks a group on the surface.", "molecules": ["dichlorosilane"], "series": [{"series": "dissociative adsorption, as the site's atoms change (reaction: SiH₂Cl₂(g) → SiH₂Cl* + Cl*; crystal: Si; face: (001)-2×1; cover of the other sites: H; site: the two atoms of one dimer)", "what_changes": "the site's atoms", "here": "at the two atoms of one dimer (bare Si and bare Sn)"}, {"series": "dissociative adsorption, as the reaction changes (crystal: Si; face: (001)-2×1; cover of the other sites: H; at the two atoms of one dimer (bare Si and bare Sn))", "what_changes": "the reaction", "here": "SiH₂Cl₂(g) → SiH₂Cl* + Cl*"}], "method": {"structures": "The slab has 7 atomic layers, and was built at the bulk's r²SCAN+rVV10 lattice constants. Its lowest two layers are held, as is the underside's ending of H. The top's reconstruction and cover were chosen, and weren't tested against others. A learned potential (or in a few steps a rule) proposed the step's product, and r²SCAN+rVV10 in our DFT code relaxed it and the surface before the step. Lower forms may exist. The periodic cell is 15.37 by 15.37 Å at 90°, with about 10 Å of vacuum along z. For this record each method relaxed all but the 64 held atoms again, in that same cell, by our quasi-Newton optimiser on VASP's forces, to 0.015 eV/Å unless a doubt says otherwise.", "dft": "Plane-wave PAW DFT in VASP 6.6.1, with a cutoff of 520 eV, the single k-point (0.25, 0.25), Gaussian smearing of 0.02 eV, a dipole correction, and no spin unless a note says so. A value is r²SCAN+rVV10's unless it names another method.", "vibrations": "Each method's force constants are from central differences of its forces, at ±0.03 Å, or ±0.015 Å for an H on C, N, O, F or another H. Only the atoms whose positions are listed move: the added and the reacting groups, some other groups whose bond to H the step stretches, shortens or turns, and some of the atoms that hold them. The others are held in place, and atoms that a translation of the slab relates share their constants.", "bands": "A band gathers nearby modes with one assignment, and gives their summed intensity and their mean wavenumber, weighted by the intensities of r²SCAN+rVV10's modes. Another method's modes, and those with every moving H replaced by D, are matched by overlap, and left out where that is poor. Modes under 300 cm⁻¹ aren't given, nor the slab's own, nor most that are dark because like groups move out of phase. A band's coupling is the kinetic energy that the held neighbours would have as free masses, as a share of its own. It's stated from 4%, where the band is less sure, and the band is left out from 8%, or from 30% for a ligand's own motion. Some that are given still lie among the slab's own phonons, and would mix with them.", "assignments": "Our code makes the assignments, by each bond's share of the potential energy and the bends' kinetic energies. Shares are rough for bends, and for bonds in a ring or a bridge, so a name with a share under half is unsure too. “On” lists a group's bonded neighbours, and a dash says nothing of a bond's order. Symmetric and antisymmetric compare a bridge's bonds to like atoms, and otherwise the like bonds of the atom that is named first. A force constant is the Cartesian one between the bond's two atoms, along the bond, and not a valence one.", "intensities": "An intensity is the usual double-harmonic one, per mole of cells, for only the named directions of the field. The normal one is from the slope of the whole cell's dipole, so it includes the slab's screening, and is that for a field in the vacuum. That slope is found from the forces in fields of ±0.1 V/Å. The in-plane one sums both directions, from PBEsol's Born charges by perturbation theory, with no dipole correction. These are rough on so few k-points, and what their sum misses zero by is taken off the slab's own heavy atoms.", "anharmonicity": "“With anharmonicity” is an estimate for stretches of H, which takes each bond as a Morse oscillator whose exponent is from DFT's forces at ±0.06 Å, with one exponent for all of a carbon's H. It's rough for hydrogen-bonded groups."}, "known_errors": ["Against 31 measured bands of groups on semiconductors, r²SCAN+rVV10's wavenumbers (with anharmonicity for stretches of H, and otherwise harmonic) are a median 0.6% off, or 12 cm⁻¹, with 12 too high. 30 are within 6%, and the worst is 7% off. Of 23 differences of 20 cm⁻¹ or more between like bands, 23 have the right sign, and their median error is 30%. That passed our marks, which were a median of 2.5%, nine in ten within 6%, four signs in five, and differences to 50%.", "Intensities weren't checked on surfaces. In 21 measured bands of 8 small gases, r²SCAN+rVV10's are a median 18% off, and lie between 0.7 and 1.6 times the measured ones, which are themselves unsure by 10 to 20%.", "On 10 structures, letting one more shell of atoms move moved the bands above 1200 cm⁻¹ by a median of under 0.1% (at most 0.9%), and moved or split the lower ones by a median 0.7% (at most 7.4%). The former's intensities of over 10 km/mol changed by a median of under 1% (at most 87%).", "On 10 structures, a cutoff of 800 eV with finer grids (or on a metal a finer k-mesh and semicore shells) moved the bands above 1200 cm⁻¹ by a median 0.4% (at most 0.9%), and moved or split the lower ones by a median 0.2% (at most 2.1%). The former's intensities of over 10 km/mol changed by a median 3% (at most 25%).", "Wavenumbers are unscaled, and are for this one structure at rest, with its periodic images moving in phase. Overtones, Fermi resonances, line widths, temperature, other conformers and sites, and coupling to groups that are held are all left out."], "after_the_step": {"moving_atoms": "SnSi₂H₂Cl₂", "modes_given": "9 of 21", "bands": [{"assignment": "antisymmetric Si–H stretch of SiH₂ on Cl and Sn", "at": "Si159", "modes": 1, "harmonic_per_cm": {"r²SCAN+rVV10": 2224, "rev-vdW-DF2": 2153, "PBEsol": 2154}, "with_anharmonicity_per_cm": 2146, "harmonic_with_D_per_cm": 1608, "bond_Å": {"r²SCAN+rVV10": 1.482, "rev-vdW-DF2": 1.494, "PBEsol": 1.497}, "force_constant_eV_per_Å2": 17.0}, {"assignment": "symmetric Si–H stretch of SiH₂ on Cl and Sn", "at": "Si159", "modes": 1, "harmonic_per_cm": {"r²SCAN+rVV10": 2206, "rev-vdW-DF2": 2131, "PBEsol": 2134}, "with_anharmonicity_per_cm": 2128, "harmonic_with_D_per_cm": 1578, "bond_Å": {"r²SCAN+rVV10": 1.482, "rev-vdW-DF2": 1.494, "PBEsol": 1.498}, "force_constant_eV_per_Å2": 17.0}, {"assignment": "scissor of SiH₂ on Cl and Sn", "at": "Si159", "modes": 1, "harmonic_per_cm": {"r²SCAN+rVV10": 929, "rev-vdW-DF2": 896, "PBEsol": 878}, "harmonic_with_D_per_cm": 672}, {"assignment": "wag of SiH₂ on Cl and Sn", "at": "Si159", "modes": 1, "harmonic_per_cm": {"r²SCAN+rVV10": 783, "rev-vdW-DF2": 752, "PBEsol": 742}, "harmonic_with_D_per_cm": 587}, {"assignment": "twist of SiH₂ on Cl and Sn", "at": "Si159", "modes": 1, "harmonic_per_cm": {"r²SCAN+rVV10": 682, "rev-vdW-DF2": 653, "PBEsol": 650}, "harmonic_with_D_per_cm": 491, "normal_intensity_km_per_mol": {"r²SCAN+rVV10": 0.7, "rev-vdW-DF2": 0.4, "PBEsol": 0.3}}, {"assignment": "Si–Cl stretch of Cl on Si", "at": "Cl160 Cl161", "modes": 2, "harmonic_per_cm": {"r²SCAN+rVV10": 528, "rev-vdW-DF2": 506, "PBEsol": 523}, "range_per_cm": [518, 534], "by_field_per_cm": {"normal": 533, "in_plane": 526}, "harmonic_with_D_per_cm": 520, "bond_Å": {"r²SCAN+rVV10": 2.071, "rev-vdW-DF2": 2.089, "PBEsol": 2.075}, "force_constant_eV_per_Å2": 14.0}, {"assignment": "rock of SiH₂ on Cl and Sn", "at": "Si159", "share_percent": 78, "modes": 1, "harmonic_per_cm": {"r²SCAN+rVV10": 438, "rev-vdW-DF2": 422, "PBEsol": 418}, "harmonic_with_D_per_cm": 335, "normal_intensity_km_per_mol": {"r²SCAN+rVV10": 0.1, "rev-vdW-DF2": 0.1, "PBEsol": 0.1}}, {"assignment": "Sn–Si stretch of SiH₂ on Cl and Sn", "at": "Si159", "modes": 1, "harmonic_per_cm": {"r²SCAN+rVV10": 301, "rev-vdW-DF2": 288, "PBEsol": 290}, "harmonic_with_D_per_cm": 289, "normal_intensity_km_per_mol": {"r²SCAN+rVV10": 0.1, "rev-vdW-DF2": 0.0, "PBEsol": 0.0}, "in_plane_intensity_km_per_mol": {"PBEsol": 1.5}, "bond_Å": {"r²SCAN+rVV10": 2.569, "rev-vdW-DF2": 2.582, "PBEsol": 2.568}, "force_constant_eV_per_Å2": 7.4}], "agreement": "rev-vdW-DF2's wavenumbers lie a mean 3.8% below r²SCAN+rVV10's, and it agrees on the order of 5 of 5 pairs of bands 20 to 200 cm⁻¹ apart. PBEsol's wavenumbers lie a mean 3.9% below r²SCAN+rVV10's, and it agrees on the order of 5 of 5 pairs of bands 20 to 200 cm⁻¹ apart.", "positions_Å": "Si11 8.23 7.69 13.75; Sn12 10.85 7.69 13.99; Si159 11.68 7.48 16.41; Cl160 7.21 7.70 15.57; Cl161 10.48 6.09 17.35; H162 13.07 6.97 16.45; H163 11.60 8.75 17.16"}, "difference_spectrum": {"about": "r²SCAN+rVV10's harmonic spectrum of the moving groups alone, after the step less before, for a field along the normal, with Gaussian lines 20 cm⁻¹ wide at half height. These are its largest peaks above 990 cm⁻¹ that come from the bands given, each as the km/mol of one line of the same height. A band that only shifts makes a loss beside a gain, though one of the two can be too low or too weak to be listed. Gases aren't included. Nor are any groups that were held, whose intensities can change by as much or more, as an adsorbate screens or turns them.", "peaks": [{"per_cm": 2208, "mostly": "symmetric Si–H stretch of SiH₂ on Cl and Sn"}]}, "notes": ["No bands were calculated before the step, where the reacting site has only bare atoms."], "run_times": ["r²SCAN+rVV10 relaxation in VASP, after a rough warm-up in PBEsol (163 atoms): 869 s on 32 vCPUs (AMD EPYC).", "r²SCAN+rVV10 force constants and dipole derivatives by finite differences in VASP, after a rough warm-up in PBEsol, 2 runs (163 atoms): 7,092 to 10,770 s each on 32 vCPUs (AMD EPYC, Intel Xeon).", "r²SCAN+rVV10 forces in two fields along the normal in VASP, after a rough warm-up in PBEsol (163 atoms): 1,203 s on 32 vCPUs (AMD EPYC).", "rev-vdW-DF2 relaxation in VASP, after a rough warm-up in PBEsol (163 atoms): 1,481 s on 16 vCPUs (AMD EPYC).", "rev-vdW-DF2 force constants and dipole derivatives by finite differences in VASP, after a rough warm-up in PBEsol (163 atoms): 15,284 s on 16 vCPUs (AMD EPYC).", "rev-vdW-DF2 forces in two fields along the normal in VASP, after a rough warm-up in PBEsol (163 atoms): 1,075 s on 16 vCPUs (Intel Xeon).", "PBEsol relaxation in VASP, after a rough warm-up in PBEsol (163 atoms): 3,129 s on 16 vCPUs (AMD EPYC).", "PBEsol force constants and dipole derivatives by finite differences in VASP, after a rough warm-up in PBEsol (163 atoms): 10,469 s on 16 vCPUs (AMD EPYC).", "PBEsol Born charges by perturbation theory in VASP, after a rough warm-up in PBEsol (163 atoms): 2,368 s on 16 vCPUs (AMD EPYC).", "PBEsol forces in two fields along the normal in VASP, after a rough warm-up in PBEsol (163 atoms): 1,094 s on 16 vCPUs (AMD EPYC)."]}